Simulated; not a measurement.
{"formula": "NiIr2", "space_group": "I4/mmm", "property": "orbital make-up of the electronic states", "method": {"name": "r²SCAN, with Löwdin's projections of the states", "program": "our DFT code", "known_error": "In our tests on 61 crystals, our DFT code and VASP agreed within 0.05 eV on a centre and 1 point on a share nine times in ten, but another choice of orbitals often changes a share by 10 to 60% of itself, and typically moves a centre by 0.1 eV, or by 0.3 for an early metal's d and 0.7 for a metal's p."}, "notes": ["Our DFT code projects the states on free atoms' orbitals, made orthogonal by Löwdin's method, and our own script averages over energy, so counts and shares are approximate.", "A shell's centre is the mean energy of the middle 80% of its filled states, over all its element's atoms, and its marks are the means around their 10% and 90% points. Its count includes its share of the bonds, so a formally empty shell has one too.", "Energies are from the Fermi level, and states are counted down to −12 eV. A shell may have gaps between its marks, so its centre is a mean and needn't be a level. Weight in a distant band can pull a mark far out, and the centre too.", "Densities of states are of both spins, and are converged to about 5%, except beside narrow peaks and in dips. Those at the Fermi level are averaged over about 0.1 eV, so beside a steep edge they take in its tail.", "The rest of the states lies in shells that aren't named, such as most elements' outer s, or in no orbital, as between the atoms. Most metals' empty p shells aren't projected on, so their neighbours' counts and shares take in part of that weight.", "These states are calculated without spin–orbit coupling, which would split Ir 5d."], "structure": {"cell": {"a": 2.691, "c": 10.809}, "sites": [["Ni", "2a", 0, 0, 0], ["Ir", "4e", 0, 0, 0.3369]], "relaxed_in": "r²SCAN", "starting_structure": "a calculated one from the Alexandria database"}, "values": {"filled_shells": {"Ni 3d": {"electrons_per_atom": 8.8, "centre_eV": -2.0, "lower_mark_eV": -4.2, "upper_mark_eV": -0.5}, "Ir 5d": {"electrons_per_atom": 7.9, "centre_eV": -3.89, "lower_mark_eV": -6.7, "upper_mark_eV": -0.8}}, "states_at_the_fermi_level_per_eV_per_atom": 1.0, "mean_states_per_eV_per_atom_in_ranges_from_the_fermi_level": {"−1.5 to 0 eV": 1.4, "−0.3 to 0 eV": 1.2, "0 to 0.3 eV": 1.06, "0 to 1.5 eV": 0.9}, "shares_at_the_fermi_level_percent": {"Ir 5d": 61, "Ni 3d": 32, "the rest": 7}, "states_at_the_fermi_level_per_eV_per_atom_of_its_element": {"Ni 3d": 0.97, "Ir 5d": 0.92}}, "ground_state": {"method": "r²SCAN", "program": "our DFT code", "energy_above_hull_meV_per_atom": 55, "magnetic_order": "none"}, "notes_on_the_results": {"notes": ["Within 1.5 eV of the Fermi level the density of states, per eV and atom and averaged over about 0.1 eV, is highest (1.90) at −1.45 eV. It stays above half of that from −2.58 to +0.97 eV, which reaches beyond those 1.5 eV. Within 1.5 eV of the Fermi level it is lowest (0.33) at the upper end of that range.", "The remaining notes are on the crystal's structure and ground state.", "Another structure of this formula, one from Alexandria in space group Immm, lies 47 meV per atom below the crystal."]}, "run_times": {"this_property": ["Our DFT code, r²SCAN single point with density of states (3 atoms, 14×14×14 k-mesh, 25×25×25 k-mesh for the density of states): 27 s on 4 vCPUs (AMD EPYC)."]}}